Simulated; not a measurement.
{"formula": "C10H15CaNO9P2", "space_group": "P-1", "property": "orbital make-up of the electronic states", "method": {"name": "r²SCAN+rVV10, with Löwdin's projections of the states", "program": "our DFT code", "known_error": "In our tests on 61 crystals, our DFT code and VASP agreed within 0.05 eV on a centre and 1 point on a share nine times in ten, but another choice of orbitals often changes a share by 10 to 60% of itself, and typically moves a centre by 0.1 eV, or by 0.3 for an early metal's d and 0.7 for a metal's p."}, "notes": ["Our DFT code projects the states on free atoms' orbitals, made orthogonal by Löwdin's method, and our own script averages over energy, so counts and shares are approximate.", "A shell's centre is the mean energy of the middle 80% of its filled states, over all its element's atoms, and its marks are the means around their 10% and 90% points. Its count includes its share of the bonds, so a formally empty shell has one too.", "Energies are from the valence-band top, and states are counted down to −12 eV. A shell may have gaps between its marks, so its centre is a mean and needn't be a level. Weight in a distant band can pull a mark far out, and the centre too.", "The shares of the highest filled and the lowest empty state are means over any states that are degenerate with them. Those within 0.3 eV can differ, since a flatter band nearby can outweigh that state.", "The rest of the states lies in shells that aren't named, such as most elements' outer s, or in no orbital, as between the atoms. Most metals' empty p shells aren't projected on, so their neighbours' counts and shares take in part of that weight.", "The empty d shell of Ca is projected on for the shares, and not for the counts.", "The d shell of Ca is wide enough to take in part of the neighbours' states, so its weight in the filled states can be too high.", "The remaining notes are on the crystal's structure and ground state.", "The gap in r²SCAN+rVV10 is typically 20 to 30% too narrow, by our tests."], "caution": "Some of these results are doubtful; see the notes after them.", "structure": {"cell": {"a": 6.956, "b": 7.912, "c": 13.991, "alpha": 99.38, "beta": 94.17, "gamma": 101.75}, "sites": [["Ca", "2i", 0.0899, 0.248, 0.3842], ["C", "2i", 0.0251, 0.7415, 0.953], ["C", "2i", 0.0265, 0.2061, 0.9539], ["C", "2i", 0.098, 0.7926, 0.1277], ["C", "2i", 0.1132, 0.2718, 0.135], ["C", "2i", 0.2054, 0.6934, 0.9423], ["C", "2i", 0.273, 0.7343, 0.1173], ["C", "2i", 0.3279, 0.6888, 0.0242], ["C", "2i", 0.3962, 0.7092, 0.2041], ["C", "2i", 0.4223, 0.1634, 0.6312], ["C", "2i", 0.43, 0.9726, 0.7586], ["P", "2i", 0.1742, 0.2043, 0.6426], ["P", "2i", 0.427, 0.7691, 0.6722], ["O", "2i", 0.038, 0.0468, 0.6657], ["O", "2i", 0.0586, 0.2764, 0.217], ["O", "2i", 0.1211, 0.2638, 0.5495], ["O", "2i", 0.1839, 0.5604, 0.4194], ["O", "2i", 0.1918, 0.3567, 0.7326], ["O", "2i", 0.2326, 0.7165, 0.6078], ["O", "2i", 0.2976, 0.2838, 0.1177], ["O", "2i", 0.3931, 0.1807, 0.3802], ["O", "2i", 0.4492, 0.6343, 0.7378], ["N", "2i", 0.4646, 0.8731, 0.2809], ["H", "2i", 0.0552, 0.8327, 0.1993], ["H", "2i", 0.0655, 0.6083, 0.4131], ["H", "2i", 0.1654, 0.1662, 0.946], ["H", "2i", 0.2456, 0.6552, 0.8698], ["H", "2i", 0.2875, 0.4713, 0.7292], ["H", "2i", 0.2301, 0.6081, 0.4888], ["H", "2i", 0.2827, 0.9904, 0.7726], ["H", "2i", 0.3134, 0.6122, 0.2418], ["H", "2i", 0.3427, 0.912, 0.3073], ["H", "2i", 0.4086, 0.0498, 0.5732], ["H", "2i", 0.3945, 0.3129, 0.1818], ["H", "2i", 0.4659, 0.6472, 0.0155], ["H", "2i", 0.4715, 0.3332, 0.8172], ["H", "2i", 0.4845, 0.724, 0.3908], ["H", "2i", 0.5152, 0.9708, 0.8269]], "relaxed_in": "r²SCAN+rVV10", "starting_structure": "a measured one from the Crystallography Open Database"}, "values": {"filled_shells": {"C 2p": {"electrons_per_atom": 2.8, "centre_eV": -4.33, "lower_mark_eV": -8.6, "upper_mark_eV": -0.5}, "P 3p": {"electrons_per_atom": 1.3, "centre_eV": -4.73, "lower_mark_eV": -8.4, "upper_mark_eV": -2.6}, "O 2p": {"electrons_per_atom": 5.0, "centre_eV": -2.59, "lower_mark_eV": -6.6, "upper_mark_eV": -0.5}, "N 2p": {"electrons_per_atom": 3.0, "centre_eV": -6.77, "lower_mark_eV": -10.2, "upper_mark_eV": -3.4}, "H 1s": {"electrons_per_atom": 0.6, "centre_eV": -5.46, "lower_mark_eV": -9.5, "upper_mark_eV": -2.6}}, "shares_within_0.3_eV_of_the_valence_band_top_percent": {"O 2p": 55, "C 2p": 42, "H 1s": 1, "the rest": 1}, "shares_within_0.3_eV_of_the_conduction_band_bottom_percent": {"C 2p": 76, "O 2p": 16, "H 1s": 2, "N 2p": 1, "Ca 3d": 1, "the rest": 5}, "shares_of_the_highest_filled_state_percent": {"O 2p": 91, "C 2p": 7, "Ca 3d": 1, "the rest": 1}, "shares_of_the_lowest_empty_state_percent": {"C 2p": 76, "O 2p": 16, "H 1s": 2, "Ca 3d": 1, "N 2p": 1, "the rest": 4}}, "ground_state": {"method": "r²SCAN+rVV10", "program": "our DFT code", "energy_above_hull_meV_per_atom": 156, "magnetic_order": "none"}, "notes_on_the_results": {"notes": ["What a shell has below the lowest energy that is counted, as in the 2s bands of N, O and F, is left out, so its count can be short. That limit may run through a band here, so the marks and centres of N 2p may depend on it."]}, "run_times": {"this_property": ["Our DFT code, r²SCAN+rVV10 single point with density of states, 2 runs (76 atoms, 48 k-points, 256-point k-mesh for the density of states): 3.6 to 3.7 min each on 16 vCPUs (AMD EPYC).", "Of these, the runs added for the analysis of the shells (methods run: r²SCAN+rVV10) used 59 vCPU-minutes.", "Of these, the runs added for the analysis of the band edges (methods run: r²SCAN+rVV10) used 58 vCPU-minutes.", "A calculation may also rest on runs that weren't added for it."]}}